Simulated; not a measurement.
{"formula": "NiRu3As6P2", "space_group": "P2/m", "property": "relaxed structure and formation energy", "method": {"name": "r²SCAN", "program": "dft", "known_error": "On compounds other than oxides and halides in our tests, it missed measured formation enthalpies by 0.06 eV per atom and volumes by 1.6% on average. Its competing phases and elements may have used one too. Put on one zero, their energies agreed within 0.13 meV per atom in nine of ten, but about one magnetic run in fifty ended in another state."}, "notes": ["A learned potential took the relaxation's first steps, and DFT finished it. No distortion of lower symmetry was looked for, except any that an order of spins or orbitals brings, so the crystal may be unstable against one.", "The hull is built from a list of measured and predicted phases of these elements, in the same method. Most of those were relaxed by a learned potential and then loosely by DFT, which in a few left the potential's cell as it was.", "In our tests the cohesive energies of 22 transition metals missed by 0.4 eV per atom on average, and a compound carries its elements' errors in proportion.", "The states at the Fermi level are averaged over about 0.1 eV.", "A label such as Ru1 counts that element's sites, in the structure's order.", "Our list of phases has no other structure of this formula, so none was compared."], "values": {"formation_energy_eV_per_atom": -0.43, "energy_above_hull_meV_per_atom": 38, "cohesive_energy_eV_per_atom": 4.39, "band_gap_eV": 0.0, "states_at_fermi_level_per_eV_per_atom": 0.39, "unenhanced_sommerfeld_coefficient_mJ_per_K2_per_mol_of_atoms": 0.91, "density_g_per_cm3": 7.51, "volume_Å3_per_atom": 16.09, "magnetic_order": "none", "dimensions_of_bonding": 3, "is_polar": false, "nearest_neighbours_Å": {"Ru–P": 2.37, "Ni–As": 2.38, "As–P": 2.4, "As–As": 2.42}, "neighbours": {"Ni": "6 As (4 at 2.38 and 2 at 2.40 Å) [NiAs₆ octahedron, angles 78 to 102°]", "Ru1": "2 P at 2.38 Å, 4 As at 2.46 Å and 2 Ru at 3.01 Å [RuP₂As₄ octahedron, angles 76 to 104°]", "Ru2": "2 P at 2.37 Å, 4 As (1 at 2.43, 1 at 2.44 and 2 at 2.51 Å) and 2 Ru at 3.01 Å [RuP₂As₄ octahedron, angles 74 to 103°]", "As1": "1 P at 2.40 Å, 1 Ni at 2.40 Å and 2 Ru at 2.51 Å", "As2": "2 Ni at 2.38 Å, 1 Ru at 2.43 Å and 1 As at 2.47 Å", "As3": "1 As at 2.42 Å and 3 Ru (1 at 2.44 and 2 at 2.46 Å)", "P": "3 Ru (2 at 2.37 and 1 at 2.38 Å) and 1 As at 2.40 Å"}, "shortest_distances_of_other_pairs_Å": {"Ni–Ni": 3.01}, "lowest_mixture_of_other_formulas": [{"formula": "RuAs2", "space_group": "Pnnm", "share_of_atoms": 0.5, "formation_energy_eV_per_atom": -0.451, "structure_is_from": "the Materials Project"}, {"formula": "NiAs2", "space_group": "Pnnm", "share_of_atoms": 0.25, "formation_energy_eV_per_atom": -0.28, "structure_is_from": "the Materials Project"}, {"formula": "RuP2", "space_group": "Pnnm", "share_of_atoms": 0.25, "formation_energy_eV_per_atom": -0.69, "structure_is_from": "the Materials Project"}], "energy_above_that_mixture_meV_per_atom": 38}, "structure": {"cell": {"a": 5.29, "b": 3.014, "c": 12.111, "beta": 90.83}, "sites": [["Ni", "1a", 0, 0, 0], ["Ru", "1c", 0, 0, 0.5], ["Ru", "2n", 0.4829, 0.5, 0.7503], ["As", "2m", 0.1637, 0, 0.1863], ["As", "2n", 0.3154, 0.5, 0.9365], ["As", "2n", 0.3299, 0.5, 0.4323], ["P", "2m", 0.1724, 0, 0.6829]], "relaxed_in": "r²SCAN", "before_relaxation": {"source": "a calculated one, made by putting other elements into a structure from the Materials Project or the Crystallography Open Database and relaxing it with the learned potential PET-OMat", "space_group": "P2/m", "cell": {"a": 5.333, "b": 3.014, "c": 12.185, "beta": 90.7}, "sites": [["Ni", "1a", 0, 0, 0], ["Ru", "1c", 0, 0, 0.5], ["Ru", "2n", 0.4829, 0.5, 0.7505], ["As", "2m", 0.1617, 0, 0.1861], ["As", "2n", 0.3161, 0.5, 0.9357], ["As", "2n", 0.3304, 0.5, 0.4319], ["P", "2m", 0.175, 0, 0.6815]]}}, "notes_on_the_results": {"notes": ["The formation energy is relative to ferromagnetic fcc Ni, hcp Ru, black As (not its usual form) and black P (measured enthalpies usually start from red P or else from white P, which lies higher).", "No lower state came from starting with parallel or opposed spins. The first, coarse run had moments, which died in the relaxation."]}, "run_times": {"relaxation_and_ground_state": ["The learned potential PET-OMat, first guess at the structure, which DFT may not use (12 atoms): 6 s on 4 vCPUs (AMD EPYC).", "r²SCAN single point, 4 runs (12 atoms): from 17 s (160 k-points, light settings) to 21 s (48 k-points, spin-polarised) on 4 vCPUs (AMD EPYC), summing to 76 s.", "r²SCAN single point, 9 runs: from 10 s (12 atoms, 160 k-points, spin-polarised, light settings) to 24 s (24 atoms, 96 k-points, spin-polarised, light settings) on 16 vCPUs (AMD EPYC), summing to 2.6 min.", "r²SCAN relaxation, 2 runs (12 atoms, 192 k-points, spin-polarised, 5 steps): 31 to 33 s each on 16 vCPUs (AMD EPYC).", "r²SCAN single point with band energies (12 atoms, 224 k-points, bands at 329 k-points): 20 s on 16 vCPUs (AMD EPYC).", "Together these used 70 vCPU-minutes."]}}